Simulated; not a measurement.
{"formula": "C10H16N2O4", "space_group": "P2_1/c", "property": "orbital make-up of the electronic states", "method": {"name": "r²SCAN+rVV10, with Löwdin's projections of the states", "program": "our DFT code", "known_error": "In our tests on 61 crystals, our DFT code and VASP agreed within 0.05 eV on a centre and 1 point on a share nine times in ten, but another choice of orbitals often changes a share by 10 to 60% of itself, and typically moves a centre by 0.1 eV, or by 0.3 for an early metal's d and 0.7 for a metal's p."}, "notes": ["Our DFT code projects the states on free atoms' orbitals, made orthogonal by Löwdin's method, and our own script averages over energy, so counts and shares are approximate.", "A shell's centre is the mean energy of the middle 80% of its filled states, over all its element's atoms, and its marks are the means around their 10% and 90% points. Its count includes its share of the bonds, so a formally empty shell has one too.", "Energies are from the valence-band top, and states are counted down to −12 eV. A shell may have gaps between its marks, so its centre is a mean and needn't be a level. Weight in a distant band can pull a mark far out, and the centre too.", "The shares of the highest filled and the lowest empty state are means over any states that are degenerate with them. Those within 0.3 eV can differ, since a flatter band nearby can outweigh that state.", "The rest of the states lies in shells that aren't named, such as most elements' outer s, or in no orbital, as between the atoms.", "The remaining notes are on the crystal's structure and ground state.", "In a crystal of molecules, the gap in r²SCAN+rVV10 was typically 35 to 45% narrower than by G₀W₀ in our tests."], "caution": "Some of these results are doubtful; see the notes after them.", "structure": {"cell": {"a": 4.962, "b": 5.232, "c": 21.865, "beta": 102.72}, "sites": [["C", "4e", 0.0533, 0.1956, 0.04], ["C", "4e", 0.103, 0.5629, 0.1848], ["C", "4e", 0.1897, 0.1686, 0.9914], ["C", "4e", 0.289, 0.7957, 0.1911], ["C", "4e", 0.4411, 0.6789, 0.639], ["H", "4e", 0.0643, 0.0746, 0.3569], ["H", "4e", 0.0115, -0.0452, 0.7256], ["H", "4e", 0.1025, 0.1456, 0.5723], ["H", "4e", 0.1701, 0.5283, 0.6915], ["H", "4e", 0.2208, 0.1104, 0.6811], ["H", "4e", 0.3442, 0.1955, 0.484], ["H", "4e", 0.299, -0.0301, 0.8912], ["H", "4e", 0.4421, 0.7945, 0.2356], ["O", "4e", 0.3914, -0.022, 0.854], ["O", "4e", 0.413, 0.6744, 0.0948], ["N", "4e", 0.1365, 0.5267, 0.4514]], "relaxed_in": "r²SCAN+rVV10", "starting_structure": "a measured one from the Crystallography Open Database"}, "values": {"filled_shells": {"C 2p": {"electrons_per_atom": 2.8, "centre_eV": -4.47, "lower_mark_eV": -8.8, "upper_mark_eV": -1.4}, "H 1s": {"electrons_per_atom": 0.7, "centre_eV": -4.92, "lower_mark_eV": -10.0, "upper_mark_eV": -2.2}, "O 2p": {"electrons_per_atom": 4.7, "centre_eV": -3.17, "lower_mark_eV": -7.4, "upper_mark_eV": -0.2}, "N 2p": {"electrons_per_atom": 3.6, "centre_eV": -3.95, "lower_mark_eV": -9.6, "upper_mark_eV": -0.6}}, "shares_within_0.3_eV_of_the_valence_band_top_percent": {"O 2p": 65, "C 2p": 16, "N 2p": 11, "H 1s": 3, "the rest": 5}, "shares_within_0.3_eV_of_the_conduction_band_bottom_percent": {"N 2p": 54, "C 2p": 41, "the rest": 4}, "shares_of_the_highest_filled_state_percent": {"O 2p": 49, "N 2p": 23, "C 2p": 18, "H 1s": 5, "the rest": 6}, "shares_of_the_lowest_empty_state_percent": {"N 2p": 54, "C 2p": 41, "the rest": 4}}, "ground_state": {"method": "r²SCAN+rVV10", "program": "our DFT code", "energy_above_hull_meV_per_atom": 155, "magnetic_order": "none"}, "notes_on_the_results": {"notes": ["What a shell has below the lowest energy that is counted, as in the 2s bands of N, O and F, is left out, so its count can be short. That limit may run through a band here, so the marks and centres of H 1s may depend on it.", "The remaining notes are on the crystal's structure and ground state.", "Its volume ends 10% smaller and its cell's c ends 7% shorter than in the measured structure from which it began. The calculation leaves out thermal and zero-point expansion."]}, "run_times": {"this_property": ["Our DFT code, r²SCAN+rVV10 single point with density of states (64 atoms, 75 k-points, 363-point k-mesh for the density of states): 46 s on 16 vCPUs (AMD EPYC)."]}}